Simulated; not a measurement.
{"formula": "AgInO(SeO4)", "space_group": "C2/c", "property": "Seebeck coefficient against doping and temperature", "of": {"carriers": "holes"}, "method": {"name": "Boltzmann equation at a constant relaxation time, on HSE06's bands with spin–orbit coupling, as our own script fitted them to its levels and r²SCAN's", "program": "The DFT code and BoltzTraP2 26.3.1", "known_error": "In our only tests with gaps over 1 eV in r²SCAN, on three oxides and TiCoSb, whose gaps reach 2.2 eV, it fell short of all 14 measured coefficients, typically by a third."}, "notes": ["BoltzTraP2 interpolated the bands from 154 k-points that symmetry leaves distinct, and misses further points near the edges by about 1 meV.", "Each mass is that of one parabolic band with as many holes and the same conductivity or Seebeck coefficient.", "The values without an axis are for grains of all orientations side by side. In so low a symmetry the axes are the conductivity's principal ones, which are found anew at each doping and temperature.", "While one sign of carrier conducts, the coefficient depends on how the relaxation time changes with energy, and not on its length. The second set of values has scattering in proportion to the density of states, which in doped crystals missed measurements by more, nearly always falling short, and sometimes had the wrong sign.", "Doping only moves the Fermi level in the static crystal's bands, which is crude at 10²¹ per cm³. Phonon drag and polarons are left out, and whether the crystal can be so doped or so heated isn't calculated.", "The remaining notes are on the crystal's structure and ground state.", "r²SCAN puts Cu's and Ag's filled d levels too high, so such a compound's gap is typically 0.8 to 1.5 eV too narrow, and can close."], "caution": "Some of these results are doubtful; see the notes after them.", "values": {"net_doping_per_cm3": [1e+18, 1e+19, 1e+20, 1e+21], "seebeck_coefficient_microvolt_per_K": {"300 K": [647, 449, 255, 87], "600 K": [741, 543, 346, 160], "900 K": [796, 597, 400, 208]}, "seebeck_coefficient_with_scattering_by_density_of_states_microvolt_per_K": {"300 K": [587, 389, 197, 29], "600 K": [684, 485, 288, 103], "900 K": [749, 550, 353, 165]}, "seebeck_coefficient_by_axis_microvolt_per_K": {"best conducting": {"300 K": [638, 440, 245, 75], "600 K": [730, 532, 334, 149], "900 K": [784, 586, 388, 221]}, "second": {"300 K": [657, 459, 266, 103], "600 K": [756, 558, 361, 175], "900 K": [810, 611, 413, 196]}, "third": {"300 K": [651, 453, 258, 85], "600 K": [738, 540, 343, 155], "900 K": [792, 593, 396, 203]}}, "conductivity_over_relaxation_time_1e18_per_ohm_m_s": {"300 K": [0.0074, 0.073, 0.71, 5.3], "600 K": [0.0042, 0.042, 0.41, 3.3], "900 K": [0.0027, 0.027, 0.27, 2.4]}, "conductivity_over_relaxation_time_by_axis_1e18_per_ohm_m_s": {"best conducting": {"300 K": [0.01, 0.1, 0.99, 6.7], "600 K": [0.0054, 0.054, 0.52, 4.0], "900 K": [0.0034, 0.034, 0.33, 2.8]}, "second": {"300 K": [0.0072, 0.072, 0.7, 5.8], "600 K": [0.0045, 0.045, 0.45, 3.8], "900 K": [0.0032, 0.032, 0.32, 2.8]}, "third": {"300 K": [0.0045, 0.045, 0.44, 3.3], "600 K": [0.0026, 0.026, 0.25, 2.0], "900 K": [0.0017, 0.017, 0.16, 1.4]}}, "fermi_level_below_the_valence_band_top_eV": {"300 K": [-0.13, -0.07, -0.01, 0.08], "600 K": [-0.34, -0.22, -0.1, 0.03], "900 K": [-0.57, -0.39, -0.21, -0.02]}, "conductivity_mass_in_electron_masses": {"300 K": [3.8, 3.8, 4.0, 5.3], "600 K": [6.8, 6.8, 6.9, 8.6], "900 K": [10, 10, 10, 12]}, "seebeck_mass_in_electron_masses": {"300 K": [3.3, 3.3, 3.3, 3.1], "600 K": [3.4, 3.4, 3.4, 3.4], "900 K": [3.5, 3.5, 3.5, 3.4]}, "highest_power_factor_over_relaxation_time_1e10_W_per_m_K2_s": {"300 K": 5.7, "600 K": 8.6, "900 K": 10}, "doping_at_that_power_factor_per_cm3": {"300 K": 3e+20, "600 K": 7e+20, "900 K": 1e+21}, "seebeck_coefficient_at_that_power_factor_microvolt_per_K": {"300 K": 165, "600 K": 183, "900 K": 208}, "gap_of_these_bands_eV": 2.26}, "structure": {"cell": {"a": 7.292, "b": 9.23, "c": 7.339, "beta": 114.29}, "sites": [["Ag", "4e", 0, 0.3261, 0.25], ["In", "4a", 0, 0, 0], ["Se", "4e", 0, 0.6719, 0.25], ["O", "4e", 0, 0.0844, 0.25], ["O", "8f", 0.1031, 0.2256, 0.6331], ["O", "8f", 0.1683, 0.436, 0.9147]], "relaxed_in": "r²SCAN", "starting_structure": "a calculated one from the Alexandria database"}, "ground_state": {"method": "r²SCAN", "program": "dft", "energy_above_hull_meV_per_atom": 47, "magnetic_order": "none"}, "notes_on_the_results": {"notes": ["The bands are r²SCAN's, corrected by a fit to HSE06's own levels at 40 k-points. Near the edges the fit misses a point that is left out of it by about 2 meV, on average.", "The bands have a gap of 2.26 eV, against a gap of 1.07 eV in r²SCAN with spin–orbit coupling.", "Within 0.3 eV of their top, the valence bands have maxima at the zone-boundary point k = (0, 1, 0) (one valley) and at the zone-boundary point k = (0, 0, 0.5) (one valley, 0.17 eV lower). Here k is in the reciprocal axes of the conventional cell. Valleys with a barrier of under 15 meV between them count as one.", "The highest power factor is sought among the dopings of 10¹⁷ to 10²¹ per cm³ that give the coefficient the carriers' own sign, and leave the Fermi level within 0.5 eV of the gap. At 900 K it is still rising at one of those limits."]}, "run_times": {"this_property": ["r²SCAN+SOC single point with band energies, 5 runs (16 atoms, 45 k-points): from 13 s (bands at 10 k-points) to 41 s (bands at 82 k-points) on 16 vCPUs (Intel Xeon), summing to 2.0 min.", "Gaussian-process model of a hybrid's correction to the bands, 3 runs: 2 s each on 4 vCPUs, summing to 6 s.", "HSE06+SOC single point with band energies, 3 runs (16 atoms, 3×3×3 k-mesh, light settings): from 91 s (bands at 9 k-points) to 1.8 min (bands at 12 k-points) on 32 vCPUs (Intel Xeon), summing to 4.9 min.", "BoltzTraP2, band interpolation and Boltzmann transport (16 atoms, 8 bands, 154 irreducible k-points): 4 s on 4 vCPUs (AMD EPYC).", "BoltzTraP2, band interpolation and search for valleys (16 atoms, 8 bands, 154 irreducible k-points): 5 s on 4 vCPUs (Intel Xeon).", "Together these used 3.2 vCPU-hours."]}}